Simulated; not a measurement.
{"formula": "Na3Ca3InP4", "space_group": "P6_3mc", "property": "large polarons", "method": {"name": "r²SCAN, by Fröhlich's model and Feynman's solution of it, from the band masses, the Born charges and the vibrations at Γ", "program": "dft", "known_error": "In our tests on six simple semiconductors and halides, the electrons' coupling lay within 20% of the value that follows from measurements in five (listed by Devreese, arXiv:cond-mat/0004497) and was half of it in CuCl (whose measured phonon we took from memory), and holes, edges of d or f bands and compounds of Pb, Bi or Po weren't tested."}, "notes": ["Spin–orbit coupling is left out. Where an edge is made of the levels of In, other than s levels, it can change that carrier's mass severalfold, and the other values change with the mass.", "Masses are in electron masses, at the polar phonons' energy from each band edge, and α is the Fröhlich coupling. The model leaves out short-range forces, which can trap a carrier whatever its α.", "The remaining notes are on the crystal's structure and ground state.", "The gap in r²SCAN is typically 20 to 30% too narrow, by our tests."], "caution": "Some of these results are doubtful; see the notes after them.", "structure": {"cell": {"a": 9.354, "c": 7.103}, "sites": [["Na", "6c", 0.1364, 0.8636, 0], ["Ca", "6c", 0.472, 0.528, 0.3372], ["In", "2b", "1/3", "2/3", 0.7171], ["P", "2b", "1/3", "2/3", 0.0799], ["P", "6c", 0.1862, 0.8138, 0.5988]], "relaxed_in": "r²SCAN", "starting_structure": "a measured one from the Crystallography Open Database"}, "values": {"electron_frohlich_coupling": 1.07, "electron_polaron_binding_meV": 36, "electron_polaron_mass_m_e": 0.46, "hole_frohlich_coupling": 1.31, "hole_polaron_binding_meV": 44, "hole_polaron_mass_m_e": 0.61, "mean_longitudinal_polar_phonon_meV": 33}, "ground_state": {"method": "r²SCAN", "program": "dft", "energy_above_hull_meV_per_atom": 5, "magnetic_order": "none"}, "notes_on_the_results": {"notes": ["ε∞ is 6.59 and ε₀ is 14.9, and 1/ε∞ − 1/ε₀, as a mean over directions, is 0.0844. The longitudinal polar modes that screen most lie between 29 and 43 meV.", "Electrons, at Γ: the conductivity mass is 0.38, and α uses ⟨√m⟩² = 0.38. Summed over the polar modes, α is 1.07, and with a mean phonon of 33 meV the length √(ħ/2mω) is 17.4 Å. The polaron is bound by 35.9 meV, and its mass is 0.46.", "Holes, at Γ: the conductivity mass is 0.45, and α uses ⟨√m⟩² = 0.56. Summed over the polar modes, α is 1.31, and with a mean phonon of 33 meV the length √(ħ/2mω) is 14.4 Å. The polaron is bound by 43.7 meV, and its mass is 0.61. With the band's anisotropy, the coupling is taken to add to the polaron's mass as α = 1.70 would in a round band. By direction and band, the masses run from about 0.19 to 1.1 or more, so one mass stands for them only roughly.", "With so narrow a calculated gap, ε∞ and a light band's mass can be far off, and the polarons' values with them."]}, "run_times": {"this_property": ["r²SCAN DFPT Γ-point phonons, permittivity and Born charges with their ground state (22 atoms, 80 k-points, further k-points of its own for the field's response): 80 s on 16 vCPUs (AMD EPYC).", "r²SCAN single point with band energies (22 atoms, 36 k-points, bands at 42 k-points): 19 s on 16 vCPUs (Intel Xeon).", "Together these used 26 vCPU-minutes."]}}